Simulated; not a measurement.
{"series": "Selective deposition: each precursor, with no inhibitor, on two surfaces. The first is bare Mo(110), and the second is α-cristobalite SiO₂(101) with 4.9 NH₂ per nm²", "what_changes": "the precursor", "about": "These values are gathered from the members' own records, and the series may have further members that aren't given here. A pair of members is compared in the methods that have both. The methods disagree on it if two put it in opposite orders, each by more than any stated margin, and it's otherwise too close to tell if one is within that margin. Signs are counted likewise. A percentage is null where the mean size is within the margin. Agreement between methods doesn't show that they're right.", "quantities": [{"quantity": "log₁₀ of the precursor's uptake on the first surface over that on the second, at 250 °C", "methods_and_checks": ["Plane-wave PAW DFT, on periodic slabs. Learned potentials quenched any glass and proposed the poses and paths, and r²SCAN+rVV10 refined the lowest, so it gives the structures, bond lengths and charges. The other functionals' energies are single points on those structures, with hybrids only where the slab has a gap. A lower pose or path may exist, and only a few sorts of first reaction were searched. Rates are by transition-state theory, with the precursor at 10 Pa, and some vibrations only estimated. They can't exceed the collisions, so methods that reach that limit agree whatever their barriers. The precursor's uptake is how often an empty site gains it for at least a second. Where the bound molecule stays that long, every collision is assumed to count, less any that a calculated saddle before that state turns back. Otherwise it's the collisions times the chance of its likeliest reaction that leaves its central atom there. It has a range where a product can fall back or carry that atom off, or where the whole molecule, if it ignored its neighbours, would fill most sites but leaves within a second, as the further step that uses that state up takes a second or no time. Where r²SCAN+rVV10 has a by-product leave within that second, its calculated exit is the further step, and gives no range. A method that gives a member such a range has no value for it, so the tallies leave it out, and can overstate the agreement. An H that splits off on a metal is assumed not to return. rev-vdW-DF2 and optB88-vdW are close kin, so their agreement shows little. A star marks what is bound to the surface, and ·H a molecule or ligand that has taken up a hydrogen. This method's transition states missed our check against measurements: r²SCAN+rVV10 put 18 of 19, mostly of small molecules on silicon and metals, lower against the gas than experiments do, and was off by 0.38 eV on average (76% of their mean size, or 3.7 decades in a rate at 250 °C), and rev-vdW-DF2 by 0.30 eV (59%). A second check judged r²SCAN+rVV10's mean errors by pass marks that we fixed beforehand. Its measurements are mostly of small molecules, and its desorptions mostly of weakly bound ones, near 200 K. The 55 free-energy barriers to desorption from metals were 22% off, mostly too high, which passes, but is no better than guessing one value for all (rev-vdW-DF2 was 30% off, mostly too low, and misses). Without Au and Ag r²SCAN+rVV10's error is 32%, which would miss. The 31 on bare oxides and graphite were 18% off, which passes (rev-vdW-DF2 was 29% off, and misses). The 20 prefactors of desorption were 1.5 decades off, mostly too high, which only just passes, but is no better than guessing one value for all. The 16 free-energy barriers to a first reaction on metals were 26% off, mostly too low, which misses (rev-vdW-DF2 was 26% off, mostly too low, and misses). The 14 free-energy barriers to a layer's decomposition on metals were 51% off, mostly too high, which misses, and is no better than guessing one value for all (rev-vdW-DF2 was 50% off, and misses). The worst was four times too high, in a perfect layer that left its fragments no free site, and 3 more layers gave no value. The 10 chances that a precursor reacts at a collision were 4.2 decades off, too high in 8, which misses, and is no better than guessing one value for all (rev-vdW-DF2 was 4.0 decades off, too high in 8, and misses). About half of those references are our estimates from the dose that saturates a face, whereas the calculation is for its best site. The 12 chances that H₂ or CH₄ reacts at a collision with a metal were 1.6 decades off, too high in 12, which passes (rev-vdW-DF2 was 1.0 decades off, too high in 10, and passes). The 43 full layers' densities were 27% off, which misses. On metals the outcome was right for 42 of 43 molecules that react on heating, and 18 of 27 that leave whole, which misses. Another 5 of its slowest cases hadn't ended. No rate was checked for a precursor of Mo, Ru or Hf, on a native oxide, or for any precursor on a layer. Such calculations failed our test of whether they predict a measured selectivity. A kinetic rule, which we fixed beforehand, turned their energies into a call of growth on one surface, on the other, or with no selectivity. It was right for 22 of 50 published cases (44%), where always saying “no selectivity” is right for 25. Of the 25 selective cases it got 6 and had 3 backwards, and it called 9 of the other 25 selective. Where all the functionals agreed it was right for 19 of 38. On 24 further cases it got 11, as does that same guess. This tests the slabs, the energies and that rule together, and says nothing of any one energy's accuracy. The simpler comparisons of rates that are given here weren't tested themselves, and neither they nor the methods' agreement should be read as a forecast of whether or where a film grows. Each surface is one small, ideal patch, which is taken to stay as it is. A rate is that of the most reactive site that was found, however scarce, so a face with few such sites can seem as reactive as one with many. Steps, grain boundaries, dirt, later reactions, the precursor's decomposition in the gas and the growth of nuclei are left out, so a ratio of first steps' rates isn't a film's selectivity."], "members": [{"member": "Mo(CO)₆ [hexacarbonylmolybdenum]", "note": "By r²SCAN+rVV10, on Mo(110) the precursor binds by 5.4 eV and stays, and is assumed to be taken up at every collision, which is an upper limit, as any barrier on its way in is left out. On Mo(110) its bound state already has a bond far longer than in the gas, and so is partly reacted. On aminated cristobalite the precursor is taken up by reacting (Mo(CO)₆ → Mo(CO)₅* + CO), at about 10^-6 s⁻¹. Its calculated uptake is at least tenfold faster on Mo(110) by all 3 methods. Its binding on Mo(110) has these doubts. The bound molecule has a bond far longer than in the gas (Mo–C, by 22%), so it's only loosely called whole.", "r²SCAN+rVV10": 10.6, "rev-vdW-DF2": 11.7, "optB88-vdW": 9.0}, {"member": "MoCl₅ [molybdenum pentachloride]", "note": "By r²SCAN+rVV10, on Mo(110) the precursor binds by 6.8 eV and stays, and is assumed to be taken up at every collision, which is an upper limit, as any barrier on its way in is left out. On aminated cristobalite the precursor is taken up by reacting (N–H* + MoCl₅ → N–MoCl₄* + HCl), at about 10^4 s⁻¹. Its calculated uptake is within tenfold on the two by all 3 methods. It's over 1 s⁻¹ on both by all 3 methods. Its binding on Mo(110) has these doubts. The search for poses also met a reacted state (MoCl₅ → MoCl₃* + Cl* + Cl*) at about -7.7 eV in r²SCAN+rVV10, below the bound molecule and every product on the surface that is given. No path to it is given, so the molecule may be held more firmly than these values and rates suggest. Its reaction on aminated cristobalite has these doubts. At its path's end the HCl has given its proton to another atom, so its desorption energy includes its forming again.", "r²SCAN+rVV10": 0.0, "rev-vdW-DF2": 0.0, "optB88-vdW": 0.0}, {"member": "MoOCl₄ [tetrachlorooxomolybdenum]", "note": "By r²SCAN+rVV10, on Mo(110) the precursor is taken up by reacting (MoOCl₄ → MoOCl₃* + Cl*), at about 10^4 s⁻¹. On Mo(110) DFT didn't search for a barrier on the way to that path's start, so the rate may be too high. On aminated cristobalite the precursor is taken up by reacting (N–H* + MoOCl₄ → N–MoOCl₃* + HCl), at about 10^3 s⁻¹. Its calculated uptake is at least tenfold faster on Mo(110) by r²SCAN+rVV10 and rev-vdW-DF2, but within tenfold on the two by optB88-vdW. It's over 1 s⁻¹ on both by all 3 methods. Its binding on Mo(110) has these doubts. No bound state of the whole molecule was found. The search for poses also met a reacted state (MoOCl₄ → MoOCl* + Cl* + Cl* + Cl*) at about -8.4 eV in r²SCAN+rVV10, below the bound molecule and every product on the surface that is given. No path to it is given, so the molecule may be held more firmly than these values and rates suggest. Its reaction on Mo(110) has these doubts. Its reaction on aminated cristobalite has these doubts. At its path's end the HCl has given its proton to another atom, so its desorption energy includes its forming again.", "r²SCAN+rVV10": 1.4, "rev-vdW-DF2": 2.6, "optB88-vdW": 0.9}], "agreement": {"margin": 1.0, "all methods": {"on_each_member's_sign": {"agree": 1, "disagree": 0, "too_close_to_tell": 2}, "on_each_pair's_order": {"agree": 2, "disagree": 0, "too_close_to_tell": 1}}, "rev-vdW-DF2 against r²SCAN+rVV10": {"on_each_member's_sign": {"agree": 2, "disagree": 0, "too_close_to_tell": 1}, "on_each_pair's_order": {"agree": 3, "disagree": 0}, "mean_difference": 0.767, "mean_absolute_difference_as_percent_of_the_mean_size": 19.2, "mean_absolute_difference_in_changes_between_members_as_percent_of_their_mean_size": 11.3}, "optB88-vdW against r²SCAN+rVV10": {"on_each_member's_sign": {"agree": 1, "disagree": 0, "too_close_to_tell": 2}, "on_each_pair's_order": {"agree": 2, "disagree": 0, "too_close_to_tell": 1}, "mean_difference": -0.7, "mean_absolute_difference_as_percent_of_the_mean_size": 17.5, "mean_absolute_difference_in_changes_between_members_as_percent_of_their_mean_size": 15.1}}}, {"quantity": "the precursor's binding energy on the first clean surface less that on the second, in eV, which is negative where the first binds it more strongly", "methods_and_checks": ["Plane-wave PAW DFT, on periodic slabs. Learned potentials quenched any glass and proposed the poses and paths, and r²SCAN+rVV10 refined the lowest, so it gives the structures, bond lengths and charges. The other functionals' energies are single points on those structures, with hybrids only where the slab has a gap. A lower pose or path may exist, and only a few sorts of first reaction were searched. This method's transition states missed our check against measurements: r²SCAN+rVV10 put 18 of 19, mostly of small molecules on silicon and metals, lower against the gas than experiments do, and was off by 0.38 eV on average (76% of their mean size, or 3.7 decades in a rate at 250 °C), and rev-vdW-DF2 by 0.30 eV (59%). A second check judged r²SCAN+rVV10's mean errors by pass marks that we fixed beforehand. Its measurements are mostly of small molecules, and its desorptions mostly of weakly bound ones, near 200 K. The 55 free-energy barriers to desorption from metals were 22% off, mostly too high, which passes, but is no better than guessing one value for all (rev-vdW-DF2 was 30% off, mostly too low, and misses). Without Au and Ag r²SCAN+rVV10's error is 32%, which would miss. The 31 on bare oxides and graphite were 18% off, which passes (rev-vdW-DF2 was 29% off, and misses). The 20 prefactors of desorption were 1.5 decades off, mostly too high, which only just passes, but is no better than guessing one value for all. The 16 free-energy barriers to a first reaction on metals were 26% off, mostly too low, which misses (rev-vdW-DF2 was 26% off, mostly too low, and misses). The 14 free-energy barriers to a layer's decomposition on metals were 51% off, mostly too high, which misses, and is no better than guessing one value for all (rev-vdW-DF2 was 50% off, and misses). The worst was four times too high, in a perfect layer that left its fragments no free site, and 3 more layers gave no value. The 10 chances that a precursor reacts at a collision were 4.2 decades off, too high in 8, which misses, and is no better than guessing one value for all (rev-vdW-DF2 was 4.0 decades off, too high in 8, and misses). About half of those references are our estimates from the dose that saturates a face, whereas the calculation is for its best site. The 12 chances that H₂ or CH₄ reacts at a collision with a metal were 1.6 decades off, too high in 12, which passes (rev-vdW-DF2 was 1.0 decades off, too high in 10, and passes). The 43 full layers' densities were 27% off, which misses. On metals the outcome was right for 42 of 43 molecules that react on heating, and 18 of 27 that leave whole, which misses. Another 5 of its slowest cases hadn't ended. No rate was checked for a precursor of Mo, Ru or Hf, on a native oxide, or for any precursor on a layer. These are calculated steps on ideal slabs, and no forecast of whether or where a film grows, even where the methods agree. A rule that we built on such steps called 22 of 50 published cases of selective deposition rightly (44%), where always saying “no selectivity” gets 25."], "members": [{"member": "Mo(CO)₆ [hexacarbonylmolybdenum]", "note": "Its binding on Mo(110) has these doubts. The bound molecule has a bond far longer than in the gas (Mo–C, by 22%), so it's only loosely called whole.", "r²SCAN+rVV10": -4.83, "rev-vdW-DF2": -4.39, "optB88-vdW": -3.88}, {"member": "MoCl₅ [molybdenum pentachloride]", "note": "Its binding on Mo(110) has these doubts. The search for poses also met a reacted state (MoCl₅ → MoCl₃* + Cl* + Cl*) at about -7.7 eV in r²SCAN+rVV10, below the bound molecule and every product on the surface that is given. No path to it is given, so the molecule may be held more firmly than these values and rates suggest.", "r²SCAN+rVV10": -5.18, "rev-vdW-DF2": -4.88, "optB88-vdW": -4.59}], "agreement": {"margin": 0.05, "all methods": {"on_each_member's_sign": {"agree": 2, "disagree": 0}, "on_each_pair's_order": {"agree": 1, "disagree": 0}}, "rev-vdW-DF2 against r²SCAN+rVV10": {"on_each_member's_sign": {"agree": 2, "disagree": 0}, "on_each_pair's_order": {"agree": 1, "disagree": 0}, "mean_difference": 0.37, "mean_absolute_difference_as_percent_of_the_mean_size": 7.4, "mean_absolute_difference_in_changes_between_members_as_percent_of_their_mean_size": 40.0}, "optB88-vdW against r²SCAN+rVV10": {"on_each_member's_sign": {"agree": 2, "disagree": 0}, "on_each_pair's_order": {"agree": 1, "disagree": 0}, "mean_difference": 0.77, "mean_absolute_difference_as_percent_of_the_mean_size": 15.4, "mean_absolute_difference_in_changes_between_members_as_percent_of_their_mean_size": 102.9}}}]}